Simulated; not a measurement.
{"step": "AlHI* → AlH* + I*", "face": "Al₃Ta(110)", "about": "Part of a network of reactions for the thermal atomic layer deposition of Al3Ta on itself. The slab was cut from the crystal at rev-vdW-DF2's lattice (a = 3.846, c = 8.550 Å), and is 8.1 Å thick, with its lowest 57% of atoms held and Al outermost. In rev-vdW-DF2 it had the lowest surface energy of 23 endings of 9 low-index faces that aren't polar, each in its smallest cell, at chemical potentials midway between those of the film's equilibria with its two neighbouring solids. In rev-vdW-DF2's tests of this slab with Cl, CO and an adatom, a finer k-mesh than the energies' moved an energy of adsorption by up to 0.01 eV (0.7%), a wider cell (where the site was the same) by 0.01 eV (0.6%), and more held layers by 0.04 eV (2.3%), where the percentages are of those energies' mean size.", "method": "Plane-wave PAW DFT in our DFT code. rev-vdW-DF2 made the structures and vibrations, from starts that learned potentials proposed, and r²SCAN+rVV10, optB88-vdW and RPBE are single points on those structures. optB88-vdW is close kin to rev-vdW-DF2, so their agreement shows little, and RPBE has no dispersion, so it binds large fragments too weakly. A star marks what is adsorbed. Each fragment is alone in its cell on a clean face, where a film that grows is crowded and rough. Energies are electronic, with no zero-point energy unless they say so. The slab is Al66Ta18, with its lowest 48 atoms held, in a cell of 1.40 nm² by 25 Å, with a dipole correction. Its k-mesh is 2×2 shifted for structures and 3×3 for energies, which are extrapolated from a Gaussian smearing of 0.2 eV. Each energy had a search for lower electronic states. rev-vdW-DF2's also tested for a magnet, and the other methods have spin only where it found one. Wavenumbers are with the slab held still, so by the reduced mass the stretch of a bond to one of its atoms is too low, by up to about half where that atom is much the lighter. Reactants and products are each at their lowest found, and apart, from runs that aren't among those timed here. Atoms count as bonded within 1.22 times the sum of their covalent radii plus 0.1 Å, and hollows of different stacking aren't told apart.", "search": "The learned potential PET-MAD began 18 scans and 40 guesses with the bonds half made, and refined the lowest, which it also tried at 24 other places. Another learned potential climbed from 32 copies of the lowest tops. DFT tried 3 of the lowest paths, and a lower one may exist. Moves between sites and conformers are taken to be faster than the step. One calculator jumped between all these structures, which is the likely cause of any warning on its trajectory's energy.", "known_errors": ["Against 15 barriers of small molecules on Ru, Rh, Ir and NiAl, derived from measurements (three are those of functionals that match molecular beams, one of them RPBE), the mean absolute error was 0.41 eV (46% of the mean size) in rev-vdW-DF2, 0.50 (55%) in r²SCAN+rVV10, 0.35 (39%) in optB88-vdW and 0.16 (18%) in RPBE. On average rev-vdW-DF2 put the 7 from the gas 0.56 eV (77%) too low, the 5 splittings on the surface 0.29 eV (31%) too low and the 3 recombinations 0.28 eV (22%) too high. In rev-vdW-DF2, 29 differences between them of over 0.2 eV (0.87 on average) were 58% off, and 86% had the right sign. So rev-vdW-DF2 missed our pass mark (0.2 eV and 25%, with differences under 50% off and 85% right in sign). RPBE met it. Trends between faces are barely tested. No measured case had a halogen, a precursor or a large ligand, or was on Mo or a silicide.", "In all 26 whole reactions that were checked against tabulated enthalpies (of metal halides, carbonyls and RuO₄), all four methods put the way from the gaseous precursor to the film too far uphill, by a mean 1.6 to 1.9 eV a molecule (47% to 57% of the mean size). Their spread doesn't show this error, and how it's shared among the steps is unknown.", "A random 162 steps were searched again on PET-MAD alone, about three times as hard and from another seed. In rev-vdW-DF2 its top was over 0.1 eV lower (about 14% of a typical barrier) in 24, and that much higher in 11. Only 10 of the lower ones were converged saddles that lead to the products, and those were at most 0.5 eV lower.", "As a test of the program alone, VASP made r²SCAN+rVV10 single points on the same structures for 1099 steps of smaller fragments without spin. Its barriers differed from our DFT code's by a mean 0.004 eV (0.6% of their mean size), and by at most 0.03."], "outcome": "The top is a saddle that was converged on DFT's forces, with a negative curvature along its mode. DFT relaxations from its two sides gave the structures before and after it. Those could stop at 0.05 eV/Å, so either may be a shelf and no true minimum.", "top_above_the_reactants_eV": {"rev-vdW-DF2": 0.38, "r²SCAN+rVV10": 0.53, "optB88-vdW": 0.39, "RPBE": 0.49, "range": "0.15 eV, 34% of their mean size (0.15 eV without RPBE)"}, "reaction_energy_eV": {"rev-vdW-DF2": 0.34, "r²SCAN+rVV10": 0.53, "optB88-vdW": 0.33, "RPBE": 0.36, "range": "0.20 eV, 51% of their mean size (0.20 eV without RPBE)", "signs": "agree"}, "rates": {"about": "By transition-state theory, at kT/h over the highest in free energy of the top and the two sides, with no tunnelling, diffusion or count of equivalent paths. Where two fragments meet, a constant is per site, and is to be multiplied by both coverages. The adsorbate's atoms vibrate harmonically on a rigid slab, with imaginary modes and those under 50 cm⁻¹ raised to that, which understates the entropy of what is loosely bound.", "°C": [200, 300, 400], "forward": {"rev-vdW-DF2_zero_point_change_to_the_top_eV": -0.04, "rev-vdW-DF2_prefactor_over_the_top_at_300_°C_per_s": "2.4e+12", "log10_rate_constant_per_s": {"rev-vdW-DF2": [8.7, 9.4, 9.8], "r²SCAN+rVV10": [7.1, 8.1, 8.7], "optB88-vdW": [8.5, 9.2, 9.7], "RPBE": [7.5, 8.4, 9.0], "range": [1.6, 1.3, 1.1], "range_without_RPBE": [1.6, 1.3, 1.1]}}, "backward": {"rev-vdW-DF2_zero_point_change_to_the_top_eV": 0.0, "rev-vdW-DF2_prefactor_over_the_top_at_300_°C_per_s": "1.2e+12", "log10_rate_constant_per_s": {"rev-vdW-DF2": [11.7, 11.8, 11.8], "r²SCAN+rVV10": [12.2, 12.1, 12.1], "optB88-vdW": [11.5, 11.6, 11.6], "RPBE": [10.8, 11.0, 11.2], "range": [1.4, 1.1, 0.9], "range_without_RPBE": [0.7, 0.5, 0.5]}}}, "in_rev-vdW-DF2": {"apart": {"AlHI*": "Al to 3 Al and 1 Ta; H to 1 Al", "AlH*": "Al to 5 Al; H to 1 Al", "I*": "I to 2 Al"}, "along_the_path": {"before": {"eV_against_the_top_on_the_structures_mesh": -0.41, "parting_Al1–I3_Å": 2.53, "bonded": "Al to 3 Al and 1 Ta; H to 1 Al"}, "top": {"eV_against_the_top_on_the_structures_mesh": 0.0, "parting_Al1–I3_Å": 3.62, "bonded": "Al to 4 Al and 1 Ta; H to 1 Al; I to 2 Al"}, "after": {"eV_against_the_top_on_the_structures_mesh": -0.01, "parting_Al1–I3_Å": 3.94, "bonded": "Al to 3 Al and 1 Ta; H to 1 Al; I to 2 Al"}}, "at_the_top": {"bonds_to_the_slab_Å": {"Al1–Al(s)": [2.6, 2.66, 3.15, 3.16], "Al1–Ta(s)": [2.72], "H2–Al(s)": [1.87], "I3–Al(s)": [2.73, 3.09]}, "own_bonds_Å": {"Al1–H2": 1.74}, "bader_charge_e": -0.98, "bader_charges_e": {"Al1": 0.54, "H2": -0.83, "I3": -0.69}, "work_function_eV": {"clean": 4.01, "with_it": 4.37}, "d_band_centre_of_the_bonded_atoms_when_clean_eV": 0.47, "largest_move_of_a_slab_atom_Å": 0.16, "wavenumbers_cm-1": "26i 32 97 107 201 230 463 718 1301", "structure_Å": "Al1 0.00 0.00 1.31; H2 -0.78 -1.48 1.81; I3 2.99 1.61 2.57; Ta(s) 0.68 -0.06 -1.32; Al(s) -2.04 -0.06 -1.09; Al(s) -0.75 2.17 0.11; Al(s) -0.73 -2.25 0.11; Al(s) 2.02 2.09 0.06; Al(s) 4.74 2.08 0.06"}}, "run_times": ["a search for a fragment's poses with the learned potential PET-MAD (87 atoms): 211 s on 16 vCPUs (AMD EPYC).", "a search for a step's saddles with the learned potential PET-MAD (87 atoms): 734 s on 16 vCPUs (AMD EPYC).", "rev-vdW-DF2 search for a saddle and its ends in our DFT code, with the learned potential PET-MAD choosing the steps, 2 runs (87 atoms): 151 to 2,294 s each on 16 vCPUs (Intel Xeon).", "rev-vdW-DF2 relaxation of a slab in our DFT code (84 atoms): 35 s on 16 vCPUs (AMD EPYC).", "rev-vdW-DF2 single point on a slab in our DFT code, with a search for lower electronic states, 3 runs (84 to 87 atoms): 18 to 304 s each on 16 vCPUs (AMD EPYC, Intel Xeon).", "r²SCAN+rVV10 single point on a slab in our DFT code, with a search for lower electronic states, 2 runs (84 to 87 atoms): 121 to 126 s each on 16 vCPUs (AMD EPYC).", "optB88-vdW single point on a slab in our DFT code, with a search for lower electronic states, 2 runs (84 to 87 atoms): 29 to 55 s each on 16 vCPUs (AMD EPYC).", "RPBE single point on a slab in our DFT code, with a search for lower electronic states, 2 runs (84 to 87 atoms): 28 to 54 s each on 16 vCPUs (AMD EPYC).", "searches for saddles and their ends with a learned potential, and not DFT (87 atoms): 22 s on one shared H100.", "rev-vdW-DF2 force constants of an adsorbate by finite differences in our DFT code (87 atoms): 209 s on 16 vCPUs (AMD EPYC)."]}